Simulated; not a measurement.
{"formula": "LaPtSb", "space_group": "P6_3mc", "property": "relaxed structure and formation energy", "method": {"name": "r²SCAN+rVV10", "program": "our DFT code"}, "notes": ["A learned potential took the relaxation's first steps, and DFT finished it. No distortion of lower symmetry was looked for, except any that an order of spins or orbitals brings, so the crystal may be unstable against one.", "The values with spin–orbit coupling rest on a further run, with no atom moved. All the others leave it out. In our tests on six compounds, our DFT code and VASP differed by 0.01 eV per atom on average in the coupling's effect on the formation energy.", "The hull is built from a list of measured and predicted phases of these elements, in the same method. Most of those were relaxed by a learned potential and then loosely by DFT, which in a few left the potential's cell as it was.", "In our tests the cohesive energies of 22 transition metals missed by 0.4 eV per atom on average, and a compound carries its elements' errors in proportion.", "The states at the Fermi level are averaged over about 0.1 eV.", "The formation energy is relative to double hcp La, fcc Pt and rhombohedral Sb."], "caution": "Some of these results are doubtful; see the notes after them.", "values": {"formation_energy_eV_per_atom": -1.325, "energy_above_hull_meV_per_atom": 0, "cohesive_energy_eV_per_atom": 5.71, "band_gap_eV": 0.0, "states_at_fermi_level_per_eV_per_atom": 0.2, "unenhanced_sommerfeld_coefficient_mJ_per_K2_per_mol_of_atoms": 0.48, "density_g_per_cm3": 10.05, "volume_Å3_per_atom": 25.11, "magnetic_order": "none", "formation_energy_with_spin_orbit_eV_per_atom": -1.303, "band_gap_with_spin_orbit_eV": 0.0, "states_at_fermi_level_with_spin_orbit_per_eV_per_atom": 0.2, "dimensions_of_bonding": 3, "is_polar": true, "nearest_neighbours_Å": {"Pt–Sb": 2.65, "La–Pt": 3.23}, "neighbours": {"La": "6 Pt (3 at 3.23 and 3 at 3.50 Å) and 6 Sb (3 at 3.32 and 3 at 3.40 Å)", "Pt": "3 Sb at 2.65 Å and 6 La (3 at 3.23 and 3 at 3.50 Å)", "Sb": "3 Pt at 2.65 Å and 6 La (3 at 3.32 and 3 at 3.40 Å)"}, "lowest_mixture_of_other_formulas": [{"formula": "La3Pt3Sb4", "space_group": "I-43d", "share_of_atoms": 0.631, "formation_energy_eV_per_atom": -1.191, "structure_is_by_analogy": true}, {"formula": "La7Pt16", "space_group": "I-42m", "share_of_atoms": 0.207, "formation_energy_eV_per_atom": -1.123, "structure_is_by_analogy": true}, {"formula": "LaSb", "space_group": "Fm-3m", "share_of_atoms": 0.162, "formation_energy_eV_per_atom": -1.52, "structure_is_from": "the Materials Project"}], "energy_above_that_mixture_meV_per_atom": -94}, "structure": {"cell": {"a": 4.566, "c": 8.343}, "sites": [["La", "2a", 0, 0, 0], ["Pt", "2b", "1/3", "2/3", 0.2237], ["Sb", "2b", "1/3", "2/3", 0.7582]], "relaxed_in": "r²SCAN+rVV10", "before_relaxation": {"source": "a calculated one from the Alexandria database", "space_group": "P6_3mc", "cell": {"a": 4.605, "c": 8.346}, "sites": [["La", "2a", 0, 0, 0], ["Pt", "2b", "1/3", "2/3", 0.2171], ["Sb", "2b", "1/3", "2/3", 0.7604]]}}, "notes_on_the_results": {"notes": ["Another structure of this formula, one built by analogy with a form of LaPdSb, in space group P6_3/mmc, lies 4 meV per atom above the crystal, which counts as a tie, and has nearly the same volume.", "The relaxed crystal is itself among the listed phases, one built by analogy with a form of PrPtSb.", "No lower state came from starting with parallel spins.", "It has no gap, as the valence and conduction bands overlap, by at least 0.67 eV.", "With spin–orbit coupling it has no gap, as the valence and conduction bands overlap by at least 0.61 eV. Without it there is none, as they overlap by at least 0.67 eV. The two overlaps come from different k-points, so a change in them needn't all be the coupling's."], "on_the_method": {"known_error": "On compounds with a large volume per atom in our tests, it missed measured formation enthalpies by 0.06 eV per atom and volumes by 1.7% on average. Its competing phases and elements may have used any of our builds. Put on one zero, their energies agreed within 0.13 meV per atom in nine of ten, but about one magnetic run in fifty ended in another state."}}, "run_times": {"relaxation_and_ground_state": ["The learned potential PET-MAD, first guess at the structure, which DFT may not use (6 atoms): 12 s on 4 vCPUs (Intel Xeon).", "Our DFT code, r²SCAN+rVV10 single point, 5 runs (6 atoms): from 8 s (320 k-points, light settings) to 16 s (320 k-points, spin-polarised, light settings) on 4 vCPUs, summing to 64 s.", "Our DFT code, r²SCAN+rVV10 relaxation (6 atoms, 320 k-points, 7 steps): 25 s on 4 vCPUs (AMD EPYC).", "Our DFT code, r²SCAN+rVV10 relaxation (6 atoms, 726 k-points, 4 steps): 13 s on 16 vCPUs (AMD EPYC).", "Our DFT code, r²SCAN+rVV10 single point with band energies, 2 runs (6 atoms, 405 k-points): 10 s (bands at 147 k-points) and 15 s (bands at 372 k-points) on 16 vCPUs (AMD EPYC).", "Our DFT code, r²SCAN+rVV10 single point with band energies, 2 runs (6 atoms, 405 k-points): 15 s (bands at 15 k-points) and 16 s (bands at 14 k-points) on 4 vCPUs (AMD EPYC).", "Our DFT code, r²SCAN+rVV10 single point with density of states (6 atoms, 196 k-points, 1,568-point k-mesh for the density of states): 21 s on 4 vCPUs (AMD EPYC).", "Our DFT code, r²SCAN+rVV10+SOC single point with density of states (6 atoms, 196 k-points, 1,568-point k-mesh for the density of states): 21 s on 16 vCPUs (AMD EPYC).", "Our DFT code, r²SCAN+rVV10+SOC single point with band energies (6 atoms, 196 k-points, bands at 11 k-points): 11 s on 16 vCPUs (AMD EPYC).", "Together these used 29 vCPU-minutes."]}}